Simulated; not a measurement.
{"formula": "CuVO4", "space_group": "Imma", "property": "pair of antisites", "of": {"defect": "Cu and V on each other's sites", "charge": 0}, "method": {"name": "r²SCAN+rVV10 supercell, relaxed in a fixed cell", "program": "dft", "known_error": "It wasn't checked against measurement; in our tests larger cells changed it by up to 0.52 eV, and may change it by more where the two atoms aren't neighbours or leave their sites."}, "notes": ["Two nearby atoms of unlike elements, from among Cu and V, were exchanged in a supercell of 96 atoms that repeats every 11.1 Å, and all atoms were relaxed in the fixed cell.", "Only the neutral defect was calculated, though in a crystal with a gap a charged one may cost less."], "caution": "The crystal's structure or ground state is in some doubt; see the notes after the results.", "values": {"energy_to_exchange_two_nearby_atoms_eV": 0.64}, "structure": {"cell": {"a": 5.588, "b": 6.104, "c": 7.448}, "sites": [["Cu", "4c", 0.25, 0.25, 0.25], ["V", "4e", 0, 0.25, 0.711], ["O", "8h", 0, 0.057, 0.2327], ["O", "8i", 0.2406, 0.25, 0.5796]], "relaxed_in": "r²SCAN+rVV10", "starting_structure": "a calculated one from the Alexandria database"}, "ground_state": {"method": "r²SCAN+rVV10", "program": "dft", "energy_above_hull_meV_per_atom": 83, "magnetic_order": "none"}, "notes_on_the_results": {"notes": ["The cheapest pair is Cu–V (3.71 Å), whose exchange takes 0.64 eV.", "The mean distance to the atoms that were nearest to each site goes from 1.83 to 1.86 Å with V on Cu's site (4 O) and from 1.66 to 1.98 Å with Cu on V's site (2 O, which end at 1.79 to 2.18 Å). The only distance that shortens by 0.4 Å or more, to under 3.6 Å, is O–V, from 2.46 to 1.62 Å.", "The crystal's gap in r²SCAN+rVV10 is 0.46 eV, and the swap leaves no level deep in it, and no free electrons or holes.", "A learned potential (PET-OMat) gave DFT its first guesses, and found no other low minimum by pushing the atoms around this pair, leaving aside any in which it goes back. Also relaxed: Cu–V (3.37 Å), 0.70 eV higher.", "The remaining notes are on the crystal's structure and ground state.", "Learned potentials relaxed some other structures of this formula and put them higher, and DFT didn't calculate them, so one may still be lower.", "In r²SCAN+rVV10, a gap as narrow as this crystal's is often half the real one, or less."]}, "run_times": {"this_property": ["The learned potential PET-OMat, relaxations of a supercell with an antisite pair (96 atoms, 2 defect positions): 2.4 min on 16 vCPUs (AMD EPYC).", "r²SCAN+rVV10 relaxation in a fixed cell, 4 runs (96 atoms, 2×2×2 k-mesh): from 27 s (6 steps) to 6.0 min (spin-polarised, 14 steps) on 16 vCPUs, summing to 10 min.", "r²SCAN+rVV10 single point, 6 runs (96 atoms): from 81 s (2×2×2 k-mesh, spin-polarised) to 5.3 min (45 k-points) on 16 vCPUs (Intel Xeon), summing to 16 min.", "r²SCAN+rVV10 single point, 2 runs (12 atoms): 8 s (4×4×4 k-mesh) and 17 s (360 k-points) on 4 vCPUs (Intel Xeon).", "Together these used 7.5 vCPU-hours.", "Its runs, timed or not, include those on the perfect crystal."]}}